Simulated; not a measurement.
{"formula": "Ag2GeTeO6", "space_group": "R3", "property": "Seebeck coefficient against doping and temperature", "of": {"carriers": "holes"}, "method": {"name": "Boltzmann equation at a constant relaxation time, on HSE06's bands with spin–orbit coupling, as our own script fitted them to its levels and r²SCAN's", "program": "The DFT code and BoltzTraP2 26.3.1", "known_error": "In our tests on 16 doped crystals with gaps under 1 eV in r²SCAN, it missed 66 measured coefficients by 20 μV/K in the median, and nine in ten by under 70."}, "notes": ["BoltzTraP2 interpolated the bands from 295 k-points that symmetry leaves distinct, and misses further points near the edges by about 1 meV.", "Each mass is that of one parabolic band with as many holes and the same conductivity or Seebeck coefficient.", "The values without an axis are for grains of all orientations side by side.", "While one sign of carrier conducts, the coefficient depends on how the relaxation time changes with energy, and not on its length. The second set of values has scattering in proportion to the density of states, which in doped crystals missed measurements by more, nearly always falling short, and sometimes had the wrong sign.", "Doping only moves the Fermi level in the static crystal's bands, which is crude at 10²¹ per cm³. Phonon drag and polarons are left out, and whether the crystal can be so doped or so heated isn't calculated.", "The remaining notes are on the crystal's structure and ground state.", "r²SCAN puts Cu's and Ag's filled d levels too high, so such a compound's gap is typically 0.8 to 1.5 eV too narrow, and can close."], "caution": "Some of these results are doubtful; see the notes after them.", "structure": {"cell": {"a": 5.115, "c": 17.043}, "sites": [["Ag", "3a", 0, 0, 0], ["Ag", "3a", 0, 0, 0.2862], ["Ge", "3a", 0, 0, 0.4788], ["Te", "3a", 0, 0, 0.8062], ["O", "9b", 0.0096, 0.3891, 0.0786], ["O", "9b", 0.0504, 0.7169, 0.5388]], "relaxed_in": "r²SCAN", "starting_structure": "a calculated one, made by putting other elements into a structure from the Materials Project or the Crystallography Open Database and relaxing it with the learned potential PET-OMat"}, "values": {"net_doping_per_cm3": [1e+18, 1e+19, 1e+20, 1e+21], "seebeck_coefficient_microvolt_per_K": {"300 K": [739, 541, 343, 153], "600 K": [803, 605, 406, 209], "900 K": [832, 634, 435, 237]}, "seebeck_coefficient_with_scattering_by_density_of_states_microvolt_per_K": {"300 K": [703, 505, 309, 126], "600 K": [775, 576, 378, 183], "900 K": [812, 614, 415, 218]}, "seebeck_coefficient_by_axis_microvolt_per_K": {"a": {"300 K": [737, 538, 341, 151], "600 K": [802, 604, 406, 209], "900 K": [832, 633, 435, 236]}, "c": {"300 K": [741, 543, 345, 154], "600 K": [804, 606, 407, 210], "900 K": [833, 634, 436, 237]}}, "conductivity_over_relaxation_time_1e18_per_ohm_m_s": {"300 K": [0.015, 0.15, 1.5, 15], "600 K": [0.013, 0.13, 1.3, 12], "900 K": [0.011, 0.11, 1.1, 10]}, "conductivity_over_relaxation_time_by_axis_1e18_per_ohm_m_s": {"a": {"300 K": [0.011, 0.11, 1.0, 9.8], "600 K": [0.0087, 0.087, 0.87, 8.3], "900 K": [0.0071, 0.071, 0.71, 6.8]}, "c": {"300 K": [0.025, 0.25, 2.5, 24], "600 K": [0.021, 0.21, 2.1, 20], "900 K": [0.018, 0.18, 1.8, 17]}}, "fermi_level_below_the_valence_band_top_eV": {"300 K": [-0.16, -0.1, -0.04, 0.03], "600 K": [-0.38, -0.26, -0.14, -0.01], "900 K": [-0.61, -0.43, -0.25, -0.06]}, "conductivity_mass_in_electron_masses": {"300 K": [1.8, 1.8, 1.8, 1.9], "600 K": [2.2, 2.2, 2.2, 2.3], "900 K": [2.7, 2.7, 2.7, 2.8]}, "seebeck_mass_in_electron_masses": {"300 K": [6.7, 6.7, 6.7, 6.3], "600 K": [5.5, 5.5, 5.5, 5.2], "900 K": [4.6, 4.6, 4.6, 4.4]}, "highest_power_factor_over_relaxation_time_1e10_W_per_m_K2_s": {"300 K": 34, "600 K": 54, "900 K": 57}, "doping_at_that_power_factor_per_cm3": {"300 K": 9e+20, "600 K": 1e+21, "900 K": 1e+21}, "seebeck_coefficient_at_that_power_factor_microvolt_per_K": {"300 K": 165, "600 K": 209, "900 K": 237}, "gap_of_these_bands_eV": 1.97}, "ground_state": {"method": "r²SCAN", "program": "dft", "energy_above_hull_meV_per_atom": 0, "magnetic_order": "none"}, "notes_on_the_results": {"notes": ["The bands are r²SCAN's, corrected by a fit to HSE06's own levels at 40 k-points. Near the edges the fit misses a point that is left out of it by about 3 meV, on average.", "The bands have a gap of 1.97 eV, against a gap of 0.80 eV in r²SCAN with spin–orbit coupling.", "Within 0.3 eV of their top, the valence bands have maxima at a point near k = (0.25, −0.08, 0.51) (6 valleys, in one spin–orbit branch), at Γ (one valley, in one spin–orbit branch, 0.01 eV lower) and at Γ (one valley, 0.03 eV lower). Here k is in the reciprocal axes of the conventional cell. Valleys with a barrier of under 15 meV between them count as one. Where the coupling parts the spins, a valley that is named for a point may lie beside it.", "The highest power factor is sought among the dopings of 10¹⁷ to 10²¹ per cm³ that give the coefficient the carriers' own sign, and leave the Fermi level within 0.5 eV of the gap. At 600 and 900 K it is still rising at one of those limits."]}, "run_times": {"this_property": ["r²SCAN+SOC single point with band energies, 6 runs (10 atoms, 196 k-points): from 10 s (bands at 8 k-points) to 27 s (bands at 113 k-points) on 16 vCPUs (AMD EPYC), summing to 1.7 min.", "Gaussian-process model of a hybrid's correction to the bands, 3 runs: 2 to 3 s each on 4 vCPUs (AMD EPYC), summing to 7 s.", "HSE06+SOC single point with band energies, 2 runs (10 atoms, 32 k-points, light settings): 71 s (bands at 14 k-points) and 4.0 min (bands at 18 k-points) on 16 vCPUs.", "BoltzTraP2, band interpolation and Boltzmann transport (10 atoms, 12 bands, 295 irreducible k-points): 11 s on 4 vCPUs (AMD EPYC).", "BoltzTraP2, band interpolation and search for valleys (10 atoms, 12 bands, 295 irreducible k-points): 5 s on 4 vCPUs (AMD EPYC).", "Together these used 1.9 vCPU-hours."]}}